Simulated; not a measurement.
{"formula": "LiYPb2", "space_group": "P4/mmm", "property": "Bader charges", "method": {"name": "r²SCAN, with Bader's analysis of the density", "program": "our DFT code", "known_error": "In our tests on over 100 crystals, our DFT code's and VASP's mean charges of an element differed by 0.01 e in the median, and by about 0.3 e at most, in perchlorates, where our DFT code's match a calculation with all the electrons."}, "notes": ["A Bader charge is not an oxidation state: in a salt it's usually smaller, and in an alloy it also counts how the atoms share the space.", "Our own script averages the atoms' charges, and gives any maximum of the density on a bond between two like atoms of a non-metal or metalloid to those atoms.", "Electrons between the atoms, as in an electride, count as an atom's unless the density has a maximum there.", "The values leave out spin–orbit coupling."], "structure": {"cell": {"a": 4.809, "c": 4.408}, "sites": [["Li", "1a", 0, 0, 0], ["Y", "1c", 0.5, 0.5, 0], ["Pb", "2e", 0, 0.5, 0.5]], "relaxed_in": "r²SCAN", "starting_structure": "a calculated one from the Alexandria database"}, "values": {"mean_charges_e": {"Li": 0.87, "Y": 1.53, "Pb": -1.2}, "mean_basin_volumes_Å3": {"Li": 4.3, "Y": 18.3, "Pb": 39.7}}, "ground_state": {"method": "r²SCAN", "program": "our DFT code", "energy_above_hull_meV_per_atom": 9, "magnetic_order": "none"}, "notes_on_the_results": {"notes": ["The remaining notes are on the crystal's structure and ground state.", "Spin–orbit coupling takes the ground state's density of states at the Fermi level from 0.39 to 0.31 per eV per atom."]}, "run_times": {"this_property": ["Our DFT code, r²SCAN single point with Bader charges (4 atoms, 1,960 k-points): 29 s on 4 vCPUs (Intel Xeon)."]}}